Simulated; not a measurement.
{"formula": "Cs4RaCl6", "space_group": "R-3c", "property": "relaxed structure and formation energy", "method": {"name": "r²SCAN+rVV10", "program": "dft", "known_error": "On compounds with a large volume per atom in our tests, it missed measured formation enthalpies by 0.06 eV per atom and volumes by 1.7% on average."}, "notes": ["A learned potential took the relaxation's first steps, and DFT finished it. No distortion of lower symmetry was looked for, except any that an order of spins or orbitals brings, so the crystal may be unstable against one.", "The values with spin–orbit coupling rest on a further run, with no atom moved. All the others leave it out.", "The hull is built from a list of measured and predicted phases of these elements, in the same method. Most of those were relaxed by a learned potential and then loosely by DFT, which in a few left the potential's cell as it was.", "A label such as Cs1 counts that element's sites, in the structure's order.", "The formation energy is relative to bcc Cs, bcc Ra and Cl₂ molecules.", "Our list of phases has no other structure of this formula, so none was compared.", "Nearly all the compounds of Ra from which the hull is built are copies of like elements' compounds, so a missing competing phase is likelier than usual.", "Radium has no stable isotope, so this crystal is radioactive.", "The gap of a halide in r²SCAN+rVV10 is typically 25 to 35% too narrow, by our tests."], "structure": {"cell": {"a": 13.335, "c": 16.823}, "sites": [["Cs", "6a", 0, 0, 0.25], ["Cs", "18e", 0.3744, 0, 0.25], ["Ra", "6b", 0, 0, 0], ["Cl", "36f", 0.0301, 0.2006, 0.3921]], "relaxed_in": "r²SCAN+rVV10", "before_relaxation": {"source": "a guess, made by putting other elements into another crystal's structure, with its cell estimated from like compounds, by learned potentials and a fit to DFT's volumes", "space_group": "R-3c", "cell": {"a": 13.555, "c": 16.933}, "sites": [["Cs", "6a", 0, 0, 0.25], ["Cs", "18e", 0.3724, 0, 0.25], ["Ra", "6b", 0, 0, 0], ["Cl", "36f", 0.0297, 0.1991, 0.3921]]}}, "values": {"formation_energy_eV_per_atom": -2.446, "energy_above_hull_meV_per_atom": 67, "cohesive_energy_eV_per_atom": 3.6, "band_gap_eV": 5.46, "gap_is_direct": true, "least_direct_gap_eV": 5.46, "density_g_per_cm3": 3.73, "volume_Å3_per_atom": 39.25, "magnetic_order": "none", "formation_energy_with_spin_orbit_eV_per_atom": -2.446, "band_gap_with_spin_orbit_eV": 5.38, "least_direct_gap_with_spin_orbit_eV": 5.38, "dimensions_of_bonding": 3, "is_polar": false, "nearest_neighbours_Å": {"Ra–Cl": 3.09, "Cs–Cl": 3.46}, "neighbours": {"Cs1": "6 Cl at 3.46 Å [distorted CsCl₆ trigonal prism]", "Cs2": "8 Cl at 3.49 to 3.75 Å", "Ra": "6 Cl at 3.09 Å [RaCl₆ octahedron]", "Cl": "1 Ra at 3.09 Å and 5 Cs at 3.46 to 3.75 Å"}, "lowest_mixture_of_other_formulas": [{"formula": "CsCl", "space_group": "Pm-3m", "share_of_atoms": 0.727, "formation_energy_eV_per_atom": -2.341, "structure_is_from": "the Materials Project"}, {"formula": "RaCl2", "space_group": "Pnma", "share_of_atoms": 0.273, "formation_energy_eV_per_atom": -2.971, "structure_is_by_analogy": true}], "energy_above_that_mixture_meV_per_atom": 67}, "notes_on_the_results": {"notes": ["The relaxed crystal is itself among the listed phases, one built by analogy with a form of Cs₄BaCl₆.", "No moments survive from a start with parallel spins.", "The band gap is direct, at Γ."]}, "run_times": {"relaxation_and_ground_state": ["The learned potential PET-MAD, first guess at the structure, which DFT may not use (22 atoms): 10 s on 4 vCPUs (Intel Xeon).", "r²SCAN+rVV10 single point (22 atoms, 3×3×3 k-mesh, spin-polarised): 45 s on 16 vCPUs (Intel Xeon).", "r²SCAN+rVV10 single point (22 atoms, 2×2×2 k-mesh): 65 s on 4 vCPUs (Intel Xeon).", "r²SCAN+rVV10 relaxation, 2 runs (22 atoms): 44 s (54 k-points, 2 steps) and 86 s (3×3×3 k-mesh, 6 steps) on 16 vCPUs (Intel Xeon).", "r²SCAN+rVV10 single point with band energies, 2 runs (22 atoms, 3×3×3 k-mesh): 23 s (bands at 19 k-points) and 33 s (bands at 24 k-points) on 16 vCPUs (Intel Xeon).", "r²SCAN+rVV10+SOC single point with band energies (22 atoms, 2×2×2 k-mesh, bands at 9 k-points): 3.0 min on 16 vCPUs (Intel Xeon).", "Together these used 1.9 vCPU-hours."]}}